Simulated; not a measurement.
{"step": "cyclo[CH2CH2CH2CHCHCH]* → chd* + H*", "abbreviations": {"chd": "1,3-cyclohexadiene, C6H8"}, "face": "C54-TiSi₂(131)", "about": "Part of a network of reactions for the thermal atomic layer deposition of TiSi2 on itself. The slab was cut from the crystal at rev-vdW-DF2's lattice (a = 4.805, b = 8.267, c = 8.541 Å), and is 7.5 Å thick, with its lowest 50% of atoms held and Si and Ti outermost. In rev-vdW-DF2 its surface energy is 10% above that of the lowest face that was tried, (111), at chemical potentials midway between those of the film's equilibria with its two neighbouring solids. In rev-vdW-DF2's tests of this slab with Cl, CO and an adatom, a finer k-mesh than the energies' moved an energy of adsorption by up to 0.01 eV (0.8%), a wider cell (where the site was the same) by 0.008 eV (0.5%), and more held layers by 0.01 eV (0.7%), where the percentages are of those energies' mean size. By rev-vdW-DF2's static energies this ending would take up more Si even at the film's Si-poor limit, so a lone fragment here binds to a face that would probably be partly covered. The film is taken to be this form of the crystal, though it may grow in another, or be amorphous.", "method": "Plane-wave PAW DFT in our DFT code. rev-vdW-DF2 made the structures and vibrations, from starts that learned potentials proposed, and r²SCAN+rVV10, optB88-vdW and RPBE are single points on those structures. optB88-vdW is close kin to rev-vdW-DF2, so their agreement shows little, and RPBE has no dispersion, so it binds large fragments too weakly. A star marks what is adsorbed. Each fragment is alone in its cell on a clean face, where a film that grows is crowded and rough. Energies are electronic, with no zero-point energy unless they say so. The slab is Ti24Si48, with its lowest 36 atoms held, in a cell of 1.11 nm² by 25 Å, with a dipole correction. Its k-mesh is 2×2 shifted for structures and 3×3 shifted for energies, which are extrapolated from a Gaussian smearing of 0.2 eV. Each energy had a search for lower electronic states. rev-vdW-DF2's also tested for a magnet, and the other methods have spin only where it found one. Wavenumbers are with the slab held still, so by the reduced mass the stretch of a bond to one of its atoms is too low, by up to about half where that atom is much the lighter. Reactants and products are each at their lowest found, and apart, from runs that aren't among those timed here. Atoms count as bonded within 1.22 times the sum of their covalent radii plus 0.1 Å, and hollows of different stacking aren't told apart.", "search": "The learned potential PET-MAD began 18 scans and 40 guesses with the bonds half made, and refined the lowest, which it also tried at 24 other places. Another learned potential climbed from 32 copies of the lowest tops. DFT tried 3 of the lowest paths, and a lower one may exist. Moves between sites and conformers are taken to be faster than the step. One calculator jumped between all these structures, which is the likely cause of any warning on its trajectory's energy.", "known_errors": ["Against 15 barriers of small molecules on Ru, Rh, Ir and NiAl, derived from measurements (three are those of functionals that match molecular beams, one of them RPBE), the mean absolute error was 0.41 eV (46% of the mean size) in rev-vdW-DF2, 0.50 (55%) in r²SCAN+rVV10, 0.35 (39%) in optB88-vdW and 0.16 (18%) in RPBE. On average rev-vdW-DF2 put the 7 from the gas 0.56 eV (77%) too low, the 5 splittings on the surface 0.29 eV (31%) too low and the 3 recombinations 0.28 eV (22%) too high. In rev-vdW-DF2, 29 differences between them of over 0.2 eV (0.87 on average) were 58% off, and 86% had the right sign. So rev-vdW-DF2 missed our pass mark (0.2 eV and 25%, with differences under 50% off and 85% right in sign). RPBE met it. Trends between faces are barely tested. No measured case had a halogen, a precursor or a large ligand, or was on Mo or a silicide.", "A random 162 steps were searched again on PET-MAD alone, about three times as hard and from another seed. In rev-vdW-DF2 its top was over 0.1 eV lower (about 14% of a typical barrier) in 24, and that much higher in 11. Only 10 of the lower ones were converged saddles that lead to the products, and those were at most 0.5 eV lower.", "As a test of the program alone, VASP made r²SCAN+rVV10 single points on the same structures for 1099 steps of smaller fragments without spin. Its barriers differed from our DFT code's by a mean 0.004 eV (0.6% of their mean size), and by at most 0.03."], "outcome": "The top is a saddle that was converged on DFT's forces, with a negative curvature along its mode. DFT relaxations from its two sides gave the structures before and after it. Those could stop at 0.05 eV/Å, so either may be a shelf and no true minimum.", "top_above_the_reactants_eV": {"rev-vdW-DF2": 0.38, "r²SCAN+rVV10": 0.4, "optB88-vdW": 0.49, "RPBE": 0.62, "range": "0.24 eV, 51% of their mean size (0.11 eV without RPBE)"}, "reaction_energy_eV": {"rev-vdW-DF2": 0.09, "r²SCAN+rVV10": 0.14, "optB88-vdW": 0.15, "RPBE": 0.32, "range": "0.23 eV, 131% of their mean size (0.06 eV without RPBE)", "signs": "agree"}, "rates": {"about": "By transition-state theory, at kT/h over the highest in free energy of the top and the two sides, with no tunnelling, diffusion or count of equivalent paths. Where two fragments meet, a constant is per site, and is to be multiplied by both coverages. The adsorbate's atoms vibrate harmonically on a rigid slab, with imaginary modes and those under 50 cm⁻¹ raised to that, which understates the entropy of what is loosely bound.", "°C": [200, 300, 400], "forward": {"rev-vdW-DF2_zero_point_change_to_the_top_eV": -0.16, "rev-vdW-DF2_prefactor_over_the_top_at_300_°C_per_s": "2.0e+12", "log10_rate_constant_per_s": {"rev-vdW-DF2": [9.9, 10.3, 10.7], "r²SCAN+rVV10": [9.7, 10.2, 10.5], "optB88-vdW": [8.8, 9.4, 9.9], "RPBE": [7.3, 8.2, 8.9], "range": [2.6, 2.1, 1.8], "range_without_RPBE": [1.1, 0.9, 0.8]}}, "backward": {"rev-vdW-DF2_zero_point_change_to_the_top_eV": -0.01, "rev-vdW-DF2_prefactor_over_the_top_at_300_°C_per_s": "3.6e+12", "log10_rate_constant_per_s": {"rev-vdW-DF2": [9.5, 10.1, 10.4], "r²SCAN+rVV10": [9.8, 10.3, 10.7], "optB88-vdW": [9.0, 9.7, 10.1], "RPBE": [9.4, 10.0, 10.4], "range": [0.8, 0.6, 0.6], "range_without_RPBE": [0.8, 0.6, 0.6]}}}, "in_rev-vdW-DF2": {"apart": {"cyclo[CH2CH2CH2CHCHCH]*": "C to 1 Ti (×2); C to 1 Si", "chd*": "C to 2 Ti; C to 1 Ti (×2); C to 1 Si", "H*": "H to 2 Ti"}, "along_the_path": {"before": {"eV_against_the_top_on_the_structures_mesh": -0.29, "parting_C11–H13_Å": 1.17, "bonded": "C to 2 Ti; C to 1 Si; C to 1 Ti (×2); H to 1 Ti"}, "top": {"eV_against_the_top_on_the_structures_mesh": 0.0, "parting_C11–H13_Å": 1.65, "bonded": "C to 2 Ti; C to 1 Si; C to 1 Ti (×2); H to 1 Si and 1 Ti"}, "after": {"eV_against_the_top_on_the_structures_mesh": -0.09, "parting_C11–H13_Å": 2.2, "bonded": "C to 2 Ti; C to 1 Si; C to 1 Ti (×2); H to 1 Si and 1 Ti"}}, "at_the_top": {"bonds_to_the_slab_Å": {"C1–Ti(s)": [2.5, 2.6], "C3–Si(s)": [1.95], "C11–Ti(s)": [2.44], "H13–Ti(s)": [1.84], "H13–Si(s)": [1.88], "C14–Ti(s)": [2.25]}, "own_bonds_Å": {"C1–C3": 1.5, "C3–C5": 1.54, "C5–C8": 1.54, "C8–C11": 1.52, "C1–C14": 1.41, "C11–C14": 1.43}, "bader_charge_e": -1.2, "bader_charges_e": {"C1": -0.28, "C3": -0.56, "C5": 0.05, "C8": 0.04, "C11": -0.12, "C14": -0.18}, "work_function_eV": {"clean": 4.38, "with_it": 3.85}, "d_band_centre_of_the_bonded_atoms_when_clean_eV": 1.09, "largest_move_of_a_slab_atom_Å": 0.14, "wavenumbers_cm-1": "785i 94 100 126 210 233 273 342 445 510 522 573 718 731 746 809 843 887 913 925 987 1025 1047 1063 1080 1121 1176 1184 1256 1290 1300 1329 1364 1413 1425 1439 1466 2848 2857 2902 2930 2948 2966 3037 3049", "structure_Å": "C1 0.00 0.00 1.70; H2 -0.37 -1.05 1.68; C3 1.48 0.24 1.86; H4 2.00 -0.70 2.12; C5 1.78 1.31 2.91; H6 1.54 0.87 3.90; H7 2.85 1.55 2.90; C8 0.95 2.60 2.76; H9 1.44 3.28 2.03; H10 0.95 3.15 3.72; C11 -0.50 2.34 2.36; H12 -1.25 2.99 2.82; H13 -0.68 3.25 1.00; C14 -0.91 0.99 2.14; H15 -1.98 0.74 2.18; Ti(s) 0.18 -1.24 -0.58; Ti(s) -0.74 1.70 0.02; Si(s) 1.93 0.67 0.01; Si(s) -1.32 4.17 -0.50"}}, "run_times": ["a search for a fragment's poses with the learned potential PET-MAD (87 atoms): 993 s on 16 vCPUs (Intel Xeon).", "a search for a step's saddles with the learned potential PET-MAD (87 atoms): 1,154 s on 16 vCPUs (Intel Xeon).", "rev-vdW-DF2 search for a saddle and its ends in our DFT code, with the learned potential PET-MAD choosing the steps (87 atoms): 2,167 s on 16 vCPUs (Intel Xeon).", "rev-vdW-DF2 relaxation of a slab in our DFT code (72 atoms): 31 s on 16 vCPUs (AMD EPYC).", "rev-vdW-DF2 single point on a slab in our DFT code, with a search for lower electronic states, 3 runs (72 to 87 atoms): 14 to 344 s each on 16 vCPUs (AMD EPYC).", "r²SCAN+rVV10 single point on a slab in our DFT code, with a search for lower electronic states, 2 runs (72 to 87 atoms): 104 to 243 s each on 16 vCPUs (AMD EPYC, Intel Xeon).", "optB88-vdW single point on a slab in our DFT code, with a search for lower electronic states, 2 runs (72 to 87 atoms): 31 to 82 s each on 16 vCPUs (AMD EPYC, Intel Xeon).", "RPBE single point on a slab in our DFT code, with a search for lower electronic states, 2 runs (72 to 87 atoms): 40 to 70 s each on 16 vCPUs (Intel Xeon).", "searches for saddles and their ends with a learned potential, and not DFT (87 atoms): 23 s on one shared H100.", "rev-vdW-DF2 force constants of an adsorbate by finite differences in our DFT code, 3 runs (87 atoms): 284 to 329 s each on 16 vCPUs (AMD EPYC)."]}